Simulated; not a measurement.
{"formula": "ZrGeO4", "space_group": "I4_1/a", "property": "surface energy and band edges", "of": {"face": "(1 1 0)", "termination": "O, with O at 0.11 Å and ZrGe at 0.33 Å beneath it as cut"}, "method": {"name": "r²SCAN on a slab, with HSE06 for the band edges that are marked so", "program": "dft", "known_error": "In our tests on ten faces, ionisation energies were on average 0.4 eV off in HSE06 and 0.8 in r²SCAN, and up to 1.1 and 1.7 too low (MgO), and seven faces' affinities 0.3 and 0.4 eV off on average, and up to 0.9 and 1.2; the surface energy is untested."}, "notes": ["The band edges are the crystal's own, and leave out the face's states in the gap.", "The cut breaks 11.0 Zr–O (2.14 to 2.28 Å) and 5.5 Ge–O (1.77 Å) bonds per nm², for the two new faces together.", "The slab is bare and stoichiometric. A learned potential (PET-OMat) chose its cut and starting positions, from which r²SCAN relaxed it, with its middle held. A reconstruction may have been missed.", "The remaining notes are on the crystal's structure and ground state.", "The gap in r²SCAN is typically 20 to 30% too narrow, by our tests."], "caution": "Some of these results are doubtful; see the notes after them.", "values": {"surface_energy_J_per_m2": 1.55, "ionisation_energy_eV": 7.81, "electron_affinity_eV": 3.21, "ionisation_energy_hse06_eV": 8.63, "electron_affinity_hse06_eV": 2.85, "gap_at_face_eV": 3.58, "filled_surface_states_above_valence_top_eV": 1.01, "tensile_surface_stress_averaged_over_directions_N_per_m": -0.4, "outer_atoms_move_out_from_slab_middle_A": {"O": 0.24}}, "structure": {"origin_choice": 2, "cell": {"a": 4.873, "c": 10.594}, "sites": [["Zr", "4a", 0, 0.25, 0.125], ["Ge", "4b", 0, 0.25, 0.625], ["O", "16f", 0.1721, 0.0165, 0.2934]], "relaxed_in": "r²SCAN", "starting_structure": "a measured one from the Crystallography Open Database", "slab": {"atoms": 60, "thickness_A": 17.2, "surface_cell": {"a": 6.32, "b": 6.32, "gamma": 113.9}}}, "ground_state": {"method": "r²SCAN", "program": "dft", "energy_above_hull_meV_per_atom": 0, "magnetic_order": "none"}, "notes_on_the_results": {"notes": ["Relaxing forms new Ge–O bonds of 1.91 Å in place of severed ones.", "The surface stress isn't converged with thickness: a thinner slab gives -0.8 N/m."]}, "run_times": {"this_property": ["The learned potential PET-OMat, first guess at the structure, which DFT may not use (12 atoms): 11 s on 4 vCPUs (AMD EPYC).", "The learned potential PET-OMat, screening and relaxations of candidate slabs, 3 runs (at most 128 atoms): from 80 s (1 face) to 6.5 min (12 faces) on 16 vCPUs (AMD EPYC), summing to 9.6 min.", "r²SCAN relaxation in a fixed cell, 8 runs (cell with vacuum): from 27 s (36 atoms, 12 k-points, 5 steps) to 3.9 min (60 atoms, 12 k-points, 6 steps) on 16 vCPUs, summing to 15 min.", "r²SCAN single point, 8 runs: from 3 s (12 atoms, 5×5×5 k-mesh) to 15 s (24 atoms, 25 k-points, cell with vacuum) on 4 vCPUs (AMD EPYC), summing to 71 s.", "r²SCAN single point, 7 runs (cell with vacuum): from 10 s (36 atoms, 25 k-points) to 28 s (60 atoms, 16 k-points) on 16 vCPUs (AMD EPYC), summing to 2.1 min.", "r²SCAN single point with band energies, 4 runs (cell with vacuum): from 23 s (36 atoms, 25 k-points, bands at 38 k-points) to 1.9 min (60 atoms, 16 k-points, bands at 20 k-points) on 16 vCPUs, summing to 4.0 min.", "r²SCAN single point with band energies, 2 runs (12 atoms, bands at 1 k-point): 3 s (4×4×4 k-mesh) and 3 s (75 k-points) on 4 vCPUs (AMD EPYC).", "HSE06 single point with band energies (12 atoms, 4×4×4 k-mesh, bands at 4 k-points): 21 s on 16 vCPUs (AMD EPYC).", "HSE06 single point, 4 runs (cell with vacuum): from 43 s (24 atoms, 9 k-points) to 3.1 min (36 atoms, 6 k-points) on 16 vCPUs, summing to 7.7 min.", "Together these used 10 vCPU-hours.", "These runs were for 4 cuts of its faces together."]}}